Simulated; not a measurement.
{"formula": "La2PtAu", "space_group": "Pmc2_1", "property": "relaxed structure and formation energy", "method": {"name": "r²SCAN", "program": "dft", "known_error": "On alloys and other crystals with few anions or none in our tests, it missed measured formation enthalpies by 0.05 eV per atom and volumes by 1.5% on average. Its competing phases and elements may have used any of our builds. Put on one zero, their energies agreed within 0.13 meV per atom in nine of ten, but about one magnetic run in fifty ended in another state."}, "notes": ["A learned potential took the relaxation's first steps, and DFT finished it. No distortion of lower symmetry was looked for, except any that an order of spins or orbitals brings, so the crystal may be unstable against one.", "The values with spin–orbit coupling rest on a further run, with no atom moved. All the others leave it out.", "The hull is built from a list of measured and predicted phases of these elements, in the same method. Most of those were relaxed by a learned potential and then loosely by DFT, which in a few left the potential's cell as it was.", "In our tests the cohesive energies of 22 transition metals missed by 0.4 eV per atom on average, and a compound carries its elements' errors in proportion.", "The states at the Fermi level are averaged over about 0.1 eV.", "A label such as La1 counts that element's sites, in the structure's order.", "The formation energy is relative to double hcp La, fcc Pt and fcc Au."], "values": {"formation_energy_eV_per_atom": -1.077, "energy_above_hull_meV_per_atom": 11, "cohesive_energy_eV_per_atom": 5.32, "band_gap_eV": 0.0, "states_at_fermi_level_per_eV_per_atom": 0.81, "unenhanced_sommerfeld_coefficient_mJ_per_K2_per_mol_of_atoms": 1.9, "density_g_per_cm3": 10.53, "volume_Å3_per_atom": 26.4, "magnetic_order": "none", "formation_energy_with_spin_orbit_eV_per_atom": -1.074, "band_gap_with_spin_orbit_eV": 0.0, "states_at_fermi_level_with_spin_orbit_per_eV_per_atom": 0.79, "dimensions_of_bonding": 3, "is_polar": true, "nearest_neighbours_Å": {"La–Pt": 3.01, "Pt–Au": 3.07, "La–Au": 3.12}, "neighbours": {"La1": "3 Pt (1 at 3.01, 1 at 3.20 and 1 at 3.24 Å), 4 Au (2 at 3.16 and 2 at 3.17 Å) and 8 La at 3.82 to 4.07 Å", "La2": "3 Au (1 at 3.12, 1 at 3.17 and 1 at 3.21 Å), 4 Pt (2 at 3.12 and 2 at 3.17 Å) and 8 La at 3.82 to 4.07 Å", "Pt": "7 La at 3.01 to 3.24 Å and 2 Au at 3.07 Å", "Au": "2 Pt at 3.07 Å and 7 La at 3.12 to 3.21 Å"}, "shortest_distances_of_other_pairs_Å": {"Au–Au": 3.94, "Pt–Pt": 3.94}, "lowest_mixture_of_other_formulas": [{"formula": "LaAu", "space_group": "Cmcm", "share_of_atoms": 0.5, "formation_energy_eV_per_atom": -0.9, "structure_is_from": "the Materials Project"}, {"formula": "LaPt", "space_group": "Cmcm", "share_of_atoms": 0.5, "formation_energy_eV_per_atom": -1.273, "structure_is_from": "the Materials Project"}], "energy_above_that_mixture_meV_per_atom": 9}, "structure": {"cell": {"a": 4.758, "b": 5.87, "c": 7.56}, "sites": [["La", "2a", 0, 0.115, 0], ["La", "2b", 0.5, 0.402, 0.3748], ["Pt", "2a", 0, 0.4056, 0.6417], ["Au", "2b", 0.5, 0.0936, 0.7259]], "relaxed_in": "r²SCAN", "before_relaxation": {"source": "a guess, made by putting other elements into another crystal's structure, and relaxing or resizing it with learned potentials", "space_group": "Pmc2_1", "cell": {"a": 4.681, "b": 5.893, "c": 7.564}, "sites": [["La", "2a", 0, 0.1161, 0], ["La", "2b", 0.5, 0.407, 0.376], ["Pt", "2a", 0, 0.3989, 0.6418], ["Au", "2b", 0.5, 0.0856, 0.7221]]}}, "notes_on_the_results": {"notes": ["The crystal lies 11 meV per atom above another structure of this formula, one from our own calculations in space group Pmma. That structure has a formation energy of −1.089 eV per atom and 26.5 Å³ per atom, and is listed with 8 atoms in its primitive cell. On its own mesh of k-points, that structure's gap is zero in r²SCAN.", "The relaxed crystal is itself among the listed phases, one built by analogy with a form of Er₂PtAu.", "No lower state came from starting with parallel or opposed spins."]}, "run_times": {"relaxation_and_ground_state": ["The learned potential PET-MAD, first guess at the structure, which DFT may not use (8 atoms): 14 s on 4 vCPUs (AMD EPYC).", "r²SCAN single point, 17 runs (8 atoms): from 24 s (160 k-points, light settings) to 85 s (160 k-points, spin-polarised, light settings) on 4 vCPUs (Intel Xeon), summing to 15 min.", "r²SCAN single point, 2 runs (16 atoms, 96 k-points, spin-polarised, light settings): 14 to 26 s each on 16 vCPUs.", "r²SCAN relaxation (8 atoms, 180 k-points, 6 steps): 15 s on 16 vCPUs (AMD EPYC).", "r²SCAN single point with band energies (8 atoms, 224 k-points, bands at 180 k-points): 9 s on 16 vCPUs (AMD EPYC).", "r²SCAN single point with density of states (8 atoms, 108 k-points, 864-point k-mesh for the density of states): 12 s on 16 vCPUs (AMD EPYC).", "r²SCAN+SOC single point with density of states (8 atoms, 108 k-points, 864-point k-mesh for the density of states): 29 s on 16 vCPUs (AMD EPYC).", "Together these used 89 vCPU-minutes."]}}